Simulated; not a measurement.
{"title": "A matched pair for the selective deposition of Ru: Ru(tmm)(CO)₃, with BuSH as the inhibitor, on oxidised Cu and on SiO₂", "precursor": "Ru(tmm)(CO)₃ [tricarbonyl(trimethylenemethane)ruthenium]", "inhibitor": "BuSH [butanethiol]", "co-reactant": "H₂ [hydrogen]", "series": ["Selective deposition: Ru(tmm)(CO)₃ [tricarbonyl(trimethylenemethane)ruthenium], after BuSH [butanethiol], on two surfaces. The first is each member in turn, and the second is amorphous SiO₂ with 4.1 OH per nm²", "Selective deposition: Ru(tmm)(CO)₃ [tricarbonyl(trimethylenemethane)ruthenium], after each inhibitor, on two surfaces. The first is Cu₂O(100) with 5.6 bridging OH per nm² (a model of copper's native oxide), and the second is amorphous SiO₂ with 4.1 OH per nm²"], "method": "Plane-wave PAW DFT, on periodic slabs. Learned potentials quenched any glass and proposed the poses and paths, and r²SCAN+rVV10 refined the lowest, so it gives the structures, bond lengths and charges. The other functionals' energies are single points on those structures, with hybrids only where the slab has a gap. A lower pose or path may exist, and only a few sorts of first reaction were searched. On a layer those were up to three sorts at what is left of the surface, and one attack on the inhibitor.", "known_errors": "Such calculations failed our test of whether they predict a measured selectivity. A kinetic rule, which we fixed beforehand, turned their energies into a call of growth on one surface, on the other, or with no selectivity. It was right for 22 of 50 published cases (44%), where always saying “no selectivity” is right for 25. Of the 25 selective cases it got 6 and had 3 backwards, and it called 9 of the other 25 selective. Where all the functionals agreed it was right for 19 of 38. On 24 further cases it got 11, as does that same guess. This tests the slabs, the energies and that rule together, and says nothing of any one energy's accuracy. The simpler comparisons of rates that are given here weren't tested themselves, and neither they nor the methods' agreement should be read as a forecast of whether or where a film grows. Each surface is one small, ideal patch, which is taken to stay as it is. A rate is that of the most reactive site that was found, however scarce, so a face with few such sites can seem as reactive as one with many. Steps, grain boundaries, dirt, later reactions, the precursor's decomposition in the gas and the growth of nuclei are left out, so a ratio of first steps' rates isn't a film's selectivity. This method's transition states missed our check against measurements: r²SCAN+rVV10 put 18 of 19, mostly of small molecules on silicon and metals, lower against the gas than experiments do, and was off by 0.38 eV on average (76% of their mean size, or 3.7 decades in a rate at 250 °C), and rev-vdW-DF2 by 0.30 eV (59%). A second check judged r²SCAN+rVV10's mean errors by pass marks that we fixed beforehand. Its measurements are mostly of small molecules, and its desorptions mostly of weakly bound ones, near 200 K. The 55 free-energy barriers to desorption from metals were 22% off, mostly too high, which passes, but is no better than guessing one value for all (rev-vdW-DF2 was 30% off, mostly too low, and misses). Without Au and Ag r²SCAN+rVV10's error is 32%, which would miss. The 31 on bare oxides and graphite were 18% off, which passes (rev-vdW-DF2 was 29% off, and misses). The 20 prefactors of desorption were 1.5 decades off, mostly too high, which only just passes, but is no better than guessing one value for all. The 16 free-energy barriers to a first reaction on metals were 26% off, mostly too low, which misses (rev-vdW-DF2 was 26% off, mostly too low, and misses). The 14 free-energy barriers to a layer's decomposition on metals were 51% off, mostly too high, which misses, and is no better than guessing one value for all (rev-vdW-DF2 was 50% off, and misses). The worst was four times too high, in a perfect layer that left its fragments no free site, and 3 more layers gave no value. The 10 chances that a precursor reacts at a collision were 4.2 decades off, too high in 8, which misses, and is no better than guessing one value for all (rev-vdW-DF2 was 4.0 decades off, too high in 8, and misses). About half of those references are our estimates from the dose that saturates a face, whereas the calculation is for its best site. The 12 chances that H₂ or CH₄ reacts at a collision with a metal were 1.6 decades off, too high in 12, which passes (rev-vdW-DF2 was 1.0 decades off, too high in 10, and passes). The 43 full layers' densities were 27% off, which misses. On metals the outcome was right for 42 of 43 molecules that react on heating, and 18 of 27 that leave whole, which misses. Another 5 of its slowest cases hadn't ended. No rate was checked for a precursor of Mo, Ru or Hf, on a native oxide, or for any precursor on a layer. The SiO₂ slab isn't in its lowest form. The values here count from the slab as it was prepared, unless they say otherwise.", "definitions": "Energies are electronic ones, in eV, with no zero-point term. A binding energy, a top and a reaction energy count from the surface and the molecule apart, and are negative where they lie lower. A reaction's top is its highest saddle, or what stands in for one, and its products may lie higher still. Its barrier is that top above the whole molecule's bound state, as it's given. No barrier was searched between that state and the gas or a path's start, so the desorption barrier is taken as the binding's size. A reaction's values are those of the site where its path was followed, and its product may lie lower at another. A table of the fastest reaction's rates takes each method's own fastest at each temperature. But on a layer each reaction's way in from the gas was followed too, and gives the top where it's the harder step. A layer's loss counts from the intact layer, with any co-reactant apart. It's that of one of the better-held molecules, so a weaker one may go sooner, and the last ones later. A method that has no value for it is given r²SCAN+rVV10's in the fates. Those and the uptakes are a freshly dosed layer's, before any co-reactant. A star marks what is bound to the surface, and ·H a molecule or ligand that has taken up a hydrogen.", "rates": {"about": "Rates are by transition-state theory, from each named method's energies on r²SCAN+rVV10's structures, with a value for each temperature. The spread is the range of the methods' logarithms. rev-vdW-DF2 and optB88-vdW are close kin, so their agreement shows little. Gases are ideal, with their translation, rigid rotation, symmetry number and spin. Calculated vibrations are r²SCAN+rVV10's harmonic ones, of the whole molecule and of the surface's light atoms that it engages. A small imaginary one counts as real, and any under 50 cm⁻¹ is raised to that. Estimated vibrations come from a rule of ours, which turns a gas's rigid motions into soft vibrations and is fitted to calculated ones, so their prefactors are only typical ones. On 919 calculated states, most of them outside that fit, it misses the free energy's thermal part by 12% on average (about 13-fold in a rate at 280 °C), and by far more with bulky ligands, so it's shifted to match a like calculated state where there is one. For a bulky precursor that is bonded or reacting on an insulator's layer, that shift instead comes from fits of ours to how tightly its structure is held, made on about 4,000 calculated states. With each face left out in turn, they miss those states' thermal part by 5% on average (about threefold in a rate at 250 °C). They're less sure in the most crowded states, and at a top that is no saddle. Every site is taken to cover 0.2 nm², to match the calculated one, to ignore its neighbours and to trap each molecule that strikes it while it's empty. Desorption follows from that by detailed balance. “At once” marks a constant over kT/h, about 10¹³ s⁻¹, where this theory fails and no spread is given. A reaction's rate is how fast an unreacted site is converted for good, if that were its only reaction. A product can fall back until its by-product leaves, or until a further step uses it up, which is assumed to take a second. Only the time that a site spends unreacted is counted, so a rate can exceed that step's. A layer's group that leaves as a molecule counts as lost only once it's in the gas. The rate includes the wait for a molecule, so it can't exceed the collisions, and methods that all reach that limit may still differ on the barrier. Tunnelling, other conformers and a weakly bound molecule's free gliding are left out, so the spread isn't the whole error. These are single steps on an ideal face, and not rates of growth.", "celsius": [150, 250, 350], "pressures_Pa": {"precursor": 10, "inhibitor": 100, "co-reactant": 100}}, "surfaces": {"oxidised Cu": {"is": "Cu₂O(100) with 5.6 bridging OH per nm² (a model of copper's native oxide)", "note": "A real native oxide is disordered, can have Cu(II) at its top, and has the metal beneath it. This slab has none of those, and no Cu that lacks a bond.", "slab's_band_edges_from_the_vacuum_eV": {"r²SCAN+rVV10": {"highest_filled": -4.16, "lowest_empty": -3.0}, "HSE06-D3(BJ)": {"highest_filled": -4.9, "lowest_empty": -2.51}}}, "SiO₂": {"is": "amorphous SiO₂ with 4.1 OH per nm²", "note": "This is one patch of 1.5 nm² of one glass, whose sites differ from each other and from other patches'. It has strained small rings, and hollows about 5 Å deep.", "its_form_here": "These are the values of another form of the surface, 0.02 eV below the prepared one in r²SCAN+rVV10, to which it relaxed once a molecule was taken off.", "slab's_band_edges_from_the_vacuum_eV": {"r²SCAN+rVV10": {"highest_filled": -7.92, "lowest_empty": -1.73}, "HSE06-D3(BJ)": {"highest_filled": -8.86, "lowest_empty": -1.55}}}}, "precursor_on_the_clean_surfaces": {"SiO₂": {"cell": "1.45 nm², 101 atoms before the gas, 1×1 k-points and 540 eV", "whole_molecule": {"held_by": "1 hydrogen bond between its O and the face's H", "shortest_distances_Å": {"its O to the face's H": 2.04}, "bader_charge_of_the_bound_molecule_e": 0.04, "binding_energy_eV": {"r²SCAN+rVV10": -0.86, "rev-vdW-DF2": -0.73, "optB88-vdW": -1.06, "HSE06-D3(BJ)": -0.93, "ωB97M-V": -0.89, "spread": "0.33 eV (38%)"}, "vibrations": "calculated", "desorption": {"log10_prefactor_per_second_at_250_C": 17.6, "log10_rate_constant_per_second": {"r²SCAN+rVV10": [8.8, 10.5, 11.6], "rev-vdW-DF2": [10.3, 11.7, 12.7], "optB88-vdW": [6.3, 8.5, 9.9], "HSE06-D3(BJ)": [7.9, 9.8, 11.0], "ωB97M-V": [8.4, 10.2, 11.4], "spread": [4.0, 3.2, 2.8]}}}, "fastest_reaction_by_r²SCAN+rVV10_at_250_C": {"equation": "O–H* + Ru(tmm)(CO)₃ → O–Ru(CO)₃(tmm·H)*", "doubts": ["Some of these results are doubtful; see the notes after them."], "sort": "addition of the face's O–H to its tmm ligand and its Ru", "lengths_at_its_top_Å": {"O–H, parting": 1.51, "H–C, forming": 1.3, "Ru–O, forming": 3.41}, "bader_charge_of_the_gas's_atoms_at_its_end_e": 0.73, "vibrations": "calculated", "log10_prefactor_per_second_at_250_C": 12.0, "notes_on_the_results": {"doubts": ["By r²SCAN+rVV10 at 250 °C its product mostly falls back, so its rate rests on the assumed further step, and would be higher if that is quicker.", "Its reaction energy is that of a lower form of the product, to which no way was calculated."]}}, "other_reactions": [{"equation": "Ru(tmm)(CO)₃ → Ru(tmm)(CO)₂* + CO", "doubts": ["Some of these results are doubtful; see the notes after them."], "r²SCAN+rVV10": {"reaction_energy_with_the_by_product_in_the_gas_eV": 0.93}, "notes_on_the_results": {"doubts": ["Its saddle is very loose, or another motion's."]}}]}}, "inhibitor_on_the_clean_surfaces": {"oxidised Cu": {"cell": "1.43 nm², 120 atoms before the gas, 1×1 k-points and 540 eV", "whole_molecule": {"held_by": "1 hydrogen bond between its S and the face's H and 1 hydrogen bond between its H and the face's O", "shortest_distances_Å": {"its S to the face's H": 2.3, "its H to the face's O": 2.15}, "bader_charge_of_the_bound_molecule_e": 0.01, "binding_energy_eV": {"r²SCAN+rVV10": -0.78, "rev-vdW-DF2": -0.67, "optB88-vdW": -0.83, "HSE06-D3(BJ)": -0.86, "spread": "0.19 eV (24%)"}, "vibrations": "calculated", "desorption": {"log10_prefactor_per_second_at_250_C": 17.3, "log10_rate_constant_per_second": {"r²SCAN+rVV10": [9.3, 10.8, 11.8], "rev-vdW-DF2": [10.6, 11.9, 12.7], "optB88-vdW": [8.6, 10.3, 11.4], "HSE06-D3(BJ)": [8.2, 10.0, 11.2], "spread": [2.4, 1.9, 1.5]}}}, "fastest_reaction_by_r²SCAN+rVV10_at_250_C": {"equation": "OH* + BuSH → SBu* + H₂O", "sort": "condensation of its S–H with the face's O–H group", "lengths_at_its_top_Å": {"S–H, parting": 1.42, "H–O, forming": 1.63, "Cu–S, forming": 2.21}, "desorption_barrier_of_the_by_product_eV": "The products lie under 0.1 eV higher apart than where the path ended, which may be a strained state.", "vibrations": "calculated", "log10_prefactor_per_second_at_250_C": 12.5}, "other_reactions": [{"equation": "BuSH → SBu* + H*, by S–H scission", "doubts": ["Some of these results are doubtful; see the notes after them."], "notes_on_the_results": {"doubts": ["Its reaction energy is that of a lower form of the product, to which no way was calculated."]}}]}, "SiO₂": {"cell": "1.45 nm², 101 atoms before the gas, 1×1 k-points and 540 eV", "whole_molecule": {"held_by": "2 hydrogen bonds between its S and the face's H", "shortest_distances_Å": {"its S to the face's H": 2.17}, "bader_charge_of_the_bound_molecule_e": 0.09, "binding_energy_eV": {"r²SCAN+rVV10": -0.94, "rev-vdW-DF2": -0.9, "optB88-vdW": -1.14, "HSE06-D3(BJ)": -1.03, "ωB97M-V": -0.94, "spread": "0.24 eV (26%)"}, "vibrations": "calculated", "desorption": {"log10_prefactor_per_second_at_250_C": 17.4, "log10_rate_constant_per_second": {"r²SCAN+rVV10": [7.6, 9.5, 10.8], "rev-vdW-DF2": [8.1, 9.9, 11.1], "optB88-vdW": [5.2, 7.5, 9.1], "HSE06-D3(BJ)": [6.5, 8.6, 10.0], "ωB97M-V": [7.6, 9.5, 10.8], "spread": [2.9, 2.4, 2.0]}}}, "fastest_reaction_by_r²SCAN+rVV10_at_250_C": {"equation": "OH* + BuSH → SBu* + H₂O", "sort": "condensation of its S–H with the face's O–H group", "lengths_at_its_top_Å": {"S–H, parting": 1.68, "Si–O, parting": 1.74, "H–O, forming": 1.16, "Si–S, forming": 2.47}, "desorption_barrier_of_the_by_product_eV": {"r²SCAN+rVV10": 0.2, "rev-vdW-DF2": 0.06, "optB88-vdW": 0.13, "HSE06-D3(BJ)": 0.06, "ωB97M-V": 0.17, "spread": "0.14 eV (70%)"}, "vibrations": "calculated", "log10_prefactor_per_second_at_250_C": 11.9}, "other_reactions": [{"equation": "BuSH → SBu* + H*, by S–H scission, opening one of the face's Si–O bonds", "notes_on_the_results": {"doubts": ["At 250 °C its product mostly falls back.", "A path with a saddle 0.12 eV lower was passed over, for its poorer product or its other stages."]}}]}}, "inhibitor_layers": {"oxidised Cu": {"form": "a layer of C₄H₉S from BuSH, held by S–Cu bonds, in place of some of the face's OH (BuSH + OH* → C₄H₉S* + H₂O)", "molecules_in_the_cell": 8, "molecules_per_nm2": 5.6, "height_Å": 5.9, "bonds_to_the_face": {"S–Cu": {"for_each_molecule": 2.0, "mean_Å": 2.13}}, "share_of_the_face_hidden_from_above": 1.0, "widest_opening_from_above_Å": 0.0, "widest_opening_with_one_missing_Å": 1.2, "energy_of_adding_the_first_eV": {"r²SCAN+rVV10": -1.26, "rev-vdW-DF2": -1.15, "optB88-vdW": -1.21, "HSE06-D3(BJ)": -1.46, "spread": "0.31 eV (25%)"}, "loss_by_heat": {"equation": "C₄H₉S* → C₄H₈ + SH*", "reaction_energy_with_the_by_product_in_the_gas_eV": {"r²SCAN+rVV10": 1.5, "rev-vdW-DF2": 1.35, "optB88-vdW": 1.53, "HSE06-D3(BJ)": 1.52, "spread": "0.18 eV (12%)"}, "vibrations": "calculated", "log10_rate_per_molecule_per_second": {"r²SCAN+rVV10": [-14.8, -9.5, -5.8], "rev-vdW-DF2": [-14.6, -9.3, -5.7], "optB88-vdW": [-15.3, -9.9, -6.2], "HSE06-D3(BJ)": [-20.5, -14.1, -9.7], "spread": [5.9, 4.8, 4.0]}}, "loss_by_H₂": {"equation": "C₄H₉S* + H₂ → BuSH + H*", "doubts": ["Some of these results are doubtful; see the notes after them."], "reaction_energy_with_the_by_product_in_the_gas_eV": {"r²SCAN+rVV10": 1.47, "rev-vdW-DF2": 1.38, "optB88-vdW": 1.64, "HSE06-D3(BJ)": 1.57, "ωB97M-V": 1.73, "spread": "0.35 eV (24%)"}, "vibrations": "calculated", "log10_rate_per_molecule_per_second": {"r²SCAN+rVV10": [-15.7, -11.9, -9.3], "rev-vdW-DF2": [-16.3, -12.4, -9.7], "optB88-vdW": [-17.0, -13.0, -10.2], "HSE06-D3(BJ)": [-17.6, -13.4, -10.6], "ωB97M-V": [-20.9, -16.1, -12.8], "spread": [5.2, 4.2, 3.5]}, "notes_on_the_results": {"doubts": ["A stretch of its way has no located saddle, and a higher one may lie there.", "This is of H₂'s binding. No bound state of the whole molecule was found."]}}}, "SiO₂": {"form": "a layer of C₄H₉S from BuSH, held by S–Si bonds, in place of some of the face's OH (BuSH + OH* → C₄H₉S* + H₂O)", "molecules_in_the_cell": 5, "molecules_per_nm2": 3.4, "height_Å": 3.5, "bonds_to_the_face": {"S–Si": {"for_each_molecule": 1.0, "mean_Å": 2.11}}, "share_of_the_face_hidden_from_above": 0.94, "widest_opening_from_above_Å": 1.6, "widest_opening_with_one_missing_Å": 2.4, "face's_protons_left_in_the_cell": {"O–H": 1}, "energy_of_adding_the_first_eV": {"r²SCAN+rVV10": 0.24, "rev-vdW-DF2": 0.19, "optB88-vdW": 0.06, "HSE06-D3(BJ)": 0.06, "ωB97M-V": 0.2, "spread": "0.18 eV (75%)"}, "notes_on_the_results": {"doubts": ["By r²SCAN+rVV10 this form wouldn't be taken up in 100 s at 100 Pa and then stay for a second, between 100 and 300 °C, so the layer may not form.", "At 200 °C, with the inhibitor at 100 Pa and what it gives off at 0.1 Pa, this layer's free energy is about 1.7 eV a cell above that of the clean face, by r²SCAN+rVV10 and a lone molecule's thermal terms. So it would fill only with more of the inhibitor, or less of that gas."]}}}, "precursor_on_a_full_layer": {"oxidised Cu": {"cell": "1.43 nm², with 216 atoms in the slab and its layer, 1×1 k-points and a cutoff of 540 eV", "not_searched": ["The layer leaves no site for loss of its CO to the gas.", "The layer leaves no site for addition of the face's O–H to its tmm ligand and its Ru.", "The clean face's reaction Ru(tmm)(CO)₃ → C₇H₅O₃Ru* + H*, by C–H scission wasn't searched here."], "whole_molecule": {"held_by": "no bond or hydrogen bond, going by distances", "shortest_distances_Å": {"its H to an inhibitor's C": 2.69}, "height_of_its_Ru_above_the_undisturbed_layer's_highest_heavy_atom_Å": 3.8, "bader_charge_of_the_bound_molecule_e": -0.01, "binding_energy_eV": {"r²SCAN+rVV10": -0.38, "rev-vdW-DF2": -0.32, "optB88-vdW": -0.49, "HSE06-D3(BJ)": -0.37, "spread": "0.17 eV (45%)"}, "vibrations": "estimated", "desorption": {"log10_rate_constant_per_second": {"r²SCAN+rVV10": ["at once", "at once", "at once"], "rev-vdW-DF2": ["at once", "at once", "at once"], "optB88-vdW": ["at once", "at once", "at once"], "HSE06-D3(BJ)": ["at once", "at once", "at once"]}}}}, "SiO₂": "It wasn't calculated, since this layer isn't shown to stay at any of these temperatures, by any of the methods."}, "precursor_on_a_layer_with_one_molecule_missing": {"oxidised Cu": {"cell": "1.43 nm², with 204 atoms in the slab and its layer, 1×1 k-points and a cutoff of 540 eV", "not_searched": ["The clean face's reaction Ru(tmm)(CO)₃ → C₇H₅O₃Ru* + H*, by C–H scission wasn't searched here."], "whole_molecule": {"held_by": "no bond or hydrogen bond, going by distances", "shortest_distances_Å": {"its H to an inhibitor's H": 2.19}, "height_of_its_Ru_above_the_undisturbed_layer's_highest_heavy_atom_Å": 1.9, "bader_charge_of_the_bound_molecule_e": -0.02, "binding_energy_eV": {"r²SCAN+rVV10": -0.54, "rev-vdW-DF2": -0.48, "optB88-vdW": -0.75, "HSE06-D3(BJ)": -0.54, "spread": "0.27 eV (50%)"}, "vibrations": "estimated", "desorption": {"log10_rate_constant_per_second": {"r²SCAN+rVV10": [12.4, "at once", "at once"], "rev-vdW-DF2": ["at once", "at once", "at once"], "optB88-vdW": [10.0, 11.5, 12.4], "HSE06-D3(BJ)": [12.5, "at once", "at once"]}}}}, "SiO₂": "It wasn't calculated, since this layer isn't shown to stay at any of these temperatures, by any of the methods."}, "comparison": {"about": "These are calculated steps on ideal slabs, and no forecast of whether or where a film grows, even where the methods agree. A rule that we built on such steps called 22 of 50 published cases of selective deposition rightly (44%), where always saying “no selectivity” gets 25. What follows comes from the same states as the rates above. The precursor's uptake is how often an empty site gains it for at least a second. Where the bound molecule stays that long, every collision is assumed to count, less any that a calculated saddle before that state turns back. Otherwise it's the collisions times the chance of its likeliest reaction that leaves its central atom there. It has a range where a product can fall back or carry that atom off, or where the whole molecule, if it ignored its neighbours, would fill most sites but leaves within a second, as the further step that uses that state up takes a second or no time. Where r²SCAN+rVV10 has a by-product leave within that second, its calculated exit is the further step, and gives no range. By our own criterion the inhibitor stays where a lone molecule takes the layer's form within 100 s at 100 Pa, and then can't return to the gas within a second. A form that loses an H to a metal, or an acidic one to a bare metallic nitride's N or a metal's adsorbed O (whose hop to the metal is assumed), stays instead unless it's over 0.2 eV uphill in free energy, with that H adsorbed or gone as H₂ at 0.1 Pa, and always where we lack the H's energy. The layer is then taken to be complete, unless heat removes one of its molecules, or takes one over the top of a scission on a metal (other than a β hydrogen's), within a second, which may only thin it, and the precursor then has no rate. Nor has it where a form that wouldn't last crosses such a top, or loses one of two fragments other than H, sooner than it returns to the gas. Otherwise, where no form stays the surface is taken to be clean, though a few molecules may still break there, and where only another form does, whose layer wasn't calculated, the precursor has no rate. A layer is full by our own cut-off on what a further molecule gains, and a missing molecule's site is as it was before the inhibitor came. Further bonds, cross-links and reactions of a molecule's leftover ligands are left out, and only a few sorts of loss were searched. A form that has given off a by-product is assumed not to return, though on a hydroxylated oxide it might, by taking a neighbouring OH's proton.", "the_inhibitor's_fate": {"oxidised Cu": {"r²SCAN+rVV10": ["stays", "stays", "stays"], "rev-vdW-DF2": ["stays", "stays", "stays"], "optB88-vdW": ["stays", "stays", "stays"], "HSE06-D3(BJ)": ["stays", "stays", "stays"]}, "SiO₂": {"r²SCAN+rVV10": ["reacts too slowly to stay", "reacts too slowly to stay", "reacts too slowly to stay"], "rev-vdW-DF2": ["reacts too slowly to stay", "reacts too slowly to stay", "reacts too slowly to stay"], "optB88-vdW": ["reacts too slowly to stay", "reacts too slowly to stay", "reacts too slowly to stay"], "HSE06-D3(BJ)": ["reacts too slowly to stay", "reacts too slowly to stay", "reacts too slowly to stay"], "ωB97M-V": ["reacts too slowly to stay", "reacts too slowly to stay", "reacts too slowly to stay"]}}, "log10_of_the_precursor's_uptake_on_oxidised Cu_over_that_on_SiO₂": {"without the inhibitor": {"rev-vdW-DF2": ["-7.8 to -1.7", "-6.5 to 0.5", "-5.8 to 2.7"], "optB88-vdW": ["-8.6 to -3.0", "-7.8 to -0.5", "-6.4 to 1.8"]}}, "at_250_C": {"the inhibitor": "By r²SCAN+rVV10, on oxidised Cu the inhibitor stays, and on SiO₂ it reacts too slowly to stay.", "without the inhibitor": "By r²SCAN+rVV10, on oxidised Cu the precursor is taken up by reacting (Ru(tmm)(CO)₃ → Ru(tmm)(CO)₂* + CO), at about 10^-6 s⁻¹, or at about 10^-3 s⁻¹ if the product of another path (O–H* + Ru(tmm)(CO)₃ → O–Ru(CO)₃(tmm·H)*), which can fall back, is used up at once. On oxidised Cu that reaction may have an easier way than the one that is given, so the rate may be too low. On SiO₂ the precursor is taken up by reacting (O–H* + Ru(tmm)(CO)₃ → O–Ru(CO)₃(tmm·H)*), at about 10^-4 s⁻¹. Its calculated uptake is left undecided between the two by all 4 methods."}}, "run_times": {"about": "Measured hours of all the calculations that this pair draws on, most of which other records share. A card is a GPU.", "programs": ["dft", "dft", "PET-MAD-S 1.6.0", "simple-dftd3 1.7"], "r²SCAN+rVV10": {"core_hours": 641.37}, "rev-vdW-DF2": {"core_hours": 42.38}, "optB88-vdW": {"core_hours": 37.42}, "HSE06-D3(BJ)": {"core_hours": 24.65, "card_hours": 0.52}, "ωB97M-V": {"core_hours": 5.54, "card_hours": 0.36}, "searches, and other runs": {"core_hours": 459.84, "card_hours": 0.31}}}